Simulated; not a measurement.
{"defect": "interstitial O", "place": "2.1 Å from the electrode's outer plane at interface 2", "stack": "monoclinic HfO₂(001) between TaC(001) electrodes", "series": ["Interstitial O, in a stack of monoclinic HfO₂(001) between TaC(001) electrodes, by its depth", "Interstitial O at the interface, for monoclinic HfO₂ between electrodes, by the electrode", "Interstitials at interface 2, in a stack of monoclinic HfO₂(001) between TaC(001) electrodes, by the element"], "model": "The clean cell has 310 atoms and an area of 132 Å², with sides of 11.5 and 11.6 Å. It repeats the electrode and the oxide with no vacuum, so it's a shorted capacitor with two interfaces, whose outer planes of metal are 19.3 Å apart. The electrode is 5 atomic planes of rock-salt TaC(001). It's strained by +1.8% and +0.5% in the plane, to fit the oxide, which has r²SCAN's lattice. The oxide has its exact formula, with no further oxygen for the electrode. From interface 1 to 2, its planes of 10 cations have 13, 17, 20, 20, 20, 18 and 12 O atoms before, between and after them. The electrode has drawn O outwards, so that the oxide's outer layers are rebuilt and have O vacancies of their own. The learned potential PET-MAD annealed its faces from 2200 K, with springs that kept the electrode whole and the layers from mixing. r²SCAN took the lowest of 2 such stacks, tried 14 local disturbances on it (none of the last round lowered it by over 0.06 eV), and relaxed its atoms and period. It is one model, and a real interface has many structures. ", "method": "Plane-wave PAW DFT, with waves that fade out about a cutoff of 510 eV and end at 561, a shifted 2×2×1 k-mesh and 0.2 eV of Gaussian smearing, extrapolated to none. The meta-GGA r²SCAN relaxed all the atoms. The screened hybrid HSE06, the meta-GGA LAK and the GGA PBEsol are single points on its structures. Each functional's last run had a search for lower electronic states, and a free spin unless a note says otherwise. A hybrid gives the oxide the widest gap of these, and is the least suited to the metal. The learned potential PET-MAD tried it in 14 voids of this region, and relaxed 29 more starts around the best. r²SCAN relaxed 3 of the resulting forms. Before r²SCAN's lowest form was chosen, another learned potential relaxed 64 distortions of the best so far, and r²SCAN relaxed 1 of the new forms that it gave. The lattice is the clean stack's. Every formation energy includes r²SCAN's step to a 4×4×1 mesh, which is +0.08 eV. The oxide's band edges are its bulk's in the same functional, lined up by the potential at its inner atoms. The cell is neutral, so any charge on the defect comes from the electrodes, whose Fermi level sets it. Every value is for this cell's 7.5 × 10¹³ defects per cm², with no correction to a lone defect. Inside the oxide that density favours smaller charges, lowers a positive defect's levels and raises a negative one's. No value has vibrations or temperature.", "known_errors": "Against 10 measured barriers for electrons, in stacks with stoichiometric interfaces, HSE06 was 1.34 eV off on average (42% of their size), mostly too low. That failed our check, as it did no better between like cases than predicting no change. Against 8 measured barriers for electrons, in stacks with oxidised interfaces, HSE06 was 0.80 eV off on average (25% of their size), mostly too low. That failed our check, as it did no better between like cases than predicting no change. A defect's shift of the barrier had the measured sign in 9 of 9 cases in HSE06, as a median over sites, though 7 of those medians were under 0.1 eV. No formation energy or size of a shift was checked. Where this model's barriers differ from a real gate's, a defect inside the oxide can take another charge there, and its energy differs by about its charge times that. In r²SCAN, doubling the cell's area (at one k-point) lowered the formation energies of charged defects inside the oxide by 0.07 to 0.21 eV in HfO₂ (four cases, averaging 3.5% of their mean size) and by 0.4 to 0.5 eV in SiO₂ (three, 23%). It moved two in amorphous Al₂O₃ by −0.1 and +0.7 eV, the second of which had rebuilt the small cell's glass, and two at an interface by up to 0.06 eV. A harder search, from other random starts, agreed within 0.02 eV in 22 of 23 sampled cases, and lowered one O vacancy in a glass by 1.4 eV (23%). Both used only PET-MAD. Further starts from another learned potential lowered 5 of 50 cases by over 0.1 eV, by a median of 0.4 eV (19%) and up to 4.8, and the method says whether this case had those. No search annealed, so a lower form can still be missed, above all in a glass.", "conventions": "A formation energy exchanges atoms with O₂ molecules. Edges and peaks count from the Fermi level, and the near atoms' places from the defect, with z rising through the oxide from interface 1 to 2. The barrier runs from the Fermi level to the oxide's conduction edge. The bands' shift fades towards a far electrode because the two are shorted. The barrier's shift follows that of the bands back to the nearer interface, and a positive one raises the electrode's effective work function. A peak is one in the density of Kohn–Sham states on the oxide's atoms near the defect, between −5 and +2.8 eV, and isn't a charge transition level. An orbital of both spins that lay wholly on those atoms would count as two states.", "formation_energy_eV": {"HSE06": -4.65, "LAK": -4.98, "r²SCAN": -4.89, "PBEsol": -4.57}, "shift_of_that_barrier_eV": {"HSE06": 0.16, "LAK": 0.15, "r²SCAN": 0.16, "PBEsol": 0.17}, "agreement_of_the_functionals": {"formation_energy": "the same sign in all, with a spread of 0.41 eV, or 9% of its mean size", "shift_of_the_barrier": "the same sign in all, with a spread of 0.02 eV, or 13% of its mean size"}, "relaxed_structure": {"r²SCAN": {"bonds_angstrom": {"O311": {"Hf296": 1.94, "Hf295": 2.12, "Ta22": 2.27}}, "new_bonds_between_host_atoms_angstrom": {"C10–Hf295": 2.91, "O272–Hf296": 2.34}, "broken_bonds_angstrom": {"O274–Hf295": 3.15}, "largest_move_of_a_host_atom_angstrom": {"within 5 Å": 0.96, "beyond": 0.37}, "near_atoms_angstrom": {"O311": [0.0, 0.0, 0.0], "Hf296": [-1.33, -0.4, -1.35], "Hf295": [1.76, 0.87, -0.79], "Ta22": [-0.73, 0.0, 2.15], "C10": [1.46, 0.45, 2.07], "O276": [0.56, 0.14, -2.55], "O286": [-1.5, 1.54, -1.8], "O310": [1.13, 2.65, 0.06], "O305": [1.89, -2.26, -0.09], "O302": [-2.74, -1.21, -0.29], "C18": [-0.42, -2.22, 2.09], "O281": [-0.6, -2.15, -2.18], "C11": [-1.21, 2.2, 2.02], "Ta21": [1.78, -1.94, 2.12], "Ta15": [0.94, 2.69, 2.14], "O289": [3.16, -0.63, -1.68], "Hf291": [0.63, -3.45, -1.09]}}}, "other_minima_without_the_electronic_search": {"r²SCAN": [{"eV_higher": 0.58, "bonded_to": "two Hf and one Ta"}]}, "electrons": {"HSE06": {"oxide_edges_nearest_the_defect_in_the_clean_stack_eV": {"valence": -4.69}, "those_edges_as_the_layer_of_defects_shifts_them_eV": {"valence": -4.62, "conduction": 1.06}, "peaks_that_it_adds_in_that_gap": "none found", "bader_electrons_gained_by_the_electrode": -0.71, "bader_charges": {"O311": -1.34, "Hf296": 2.68, "Hf295": 2.76, "Ta22": 2.14}, "their_changes_from_the_clean_stack": {"Hf296": 0.6, "Hf295": 0.05, "Ta22": 0.47}, "spin_on_the_near_atoms_muB": 0.0, "shift_of_the_oxide's_bands_eV_by_distance_from_that_interface": {"5 Å": 0.05, "7 Å": 0.11, "10 Å": 0.1, "12 Å": 0.08, "15 Å": 0.04}}, "LAK": {"oxide_edges_nearest_the_defect_in_the_clean_stack_eV": {"valence": -4.06}, "those_edges_as_the_layer_of_defects_shifts_them_eV": {"valence": -4.0, "conduction": 0.81}, "peaks_that_it_adds_in_that_gap": [{"eV": -2.97, "state": "filled", "states_on_the_near_atoms": 0.4, "mostly_on": ["O311", "O302", "O289"]}], "bader_charges": {"O311": -1.34, "Hf296": 2.69, "Hf295": 2.75, "Ta22": 2.27}, "their_changes_from_the_clean_stack": {"Hf296": 0.64, "Hf295": 0.04, "Ta22": 0.45}, "spin_on_the_near_atoms_muB": 0.0, "shift_of_the_oxide's_bands_eV_by_distance_from_that_interface": {"5 Å": 0.05, "7 Å": 0.1, "10 Å": 0.09, "12 Å": 0.07, "15 Å": 0.04}}, "r²SCAN": {"oxide_edges_nearest_the_defect_in_the_clean_stack_eV": {"valence": -3.91}, "those_edges_as_the_layer_of_defects_shifts_them_eV": {"valence": -3.83, "conduction": 0.76}, "peaks_that_it_adds_in_that_gap": [{"eV": -2.87, "state": "filled", "states_on_the_near_atoms": 0.4, "mostly_on": ["O311", "O302", "O289"]}], "bader_electrons_gained_by_the_electrode": -0.7, "bader_charges": {"O311": -1.32, "Hf296": 2.64, "Hf295": 2.71, "Ta22": 2.12}, "their_changes_from_the_clean_stack": {"Hf296": 0.59, "Hf295": 0.05, "Ta22": 0.45}, "spin_on_the_near_atoms_muB": 0.0, "shift_of_the_oxide's_bands_eV_by_distance_from_that_interface": {"5 Å": 0.05, "7 Å": 0.11, "10 Å": 0.1, "12 Å": 0.07, "15 Å": 0.04}}, "PBEsol": {"oxide_edges_nearest_the_defect_in_the_clean_stack_eV": {"valence": -3.45}, "those_edges_as_the_layer_of_defects_shifts_them_eV": {"valence": -3.37, "conduction": 0.61}, "peaks_that_it_adds_in_that_gap": [{"eV": -2.61, "state": "filled", "states_on_the_near_atoms": 0.5, "mostly_on": ["O311", "O302", "O289"]}], "bader_electrons_gained_by_the_electrode": -0.69, "bader_charges": {"O311": -1.26, "Hf296": 2.53, "Hf295": 2.59, "Ta22": 1.97}, "their_changes_from_the_clean_stack": {"Hf296": 0.53, "Hf295": 0.05, "Ta22": 0.45}, "spin_on_the_near_atoms_muB": 0.0, "shift_of_the_oxide's_bands_eV_by_distance_from_that_interface": {"5 Å": 0.06, "7 Å": 0.11, "10 Å": 0.1, "12 Å": 0.07, "15 Å": 0.04}}}, "run_times": ["survey of an interstitial's places with the learned potential PET-MAD (311 atoms): 357 s on 16 vCPUs (AMD EPYC).", "search of the defect's forms with the learned potential PET-MAD (311 atoms): 635 s on 16 vCPUs (AMD EPYC).", "relaxation with r²SCAN, 6 runs (310 to 311 atoms): 148 to 538 s each on 32 vCPUs (AMD EPYC, Intel Xeon).", "single point with r²SCAN, 4 runs (310 to 311 atoms): 524 to 1,543 s each on 32 vCPUs (AMD EPYC, Intel Xeon).", "relaxations with a learned potential, and not DFT (311 atoms): 14 s on one shared H100.", "single point with HSE06, 2 runs (310 to 311 atoms): 305 to 325 s each on one H200.", "single point with LAK, 2 runs (310 to 311 atoms): 1,358 to 1,660 s each on 32 vCPUs (AMD EPYC).", "single point with PBEsol, 2 runs (310 to 311 atoms): 994 to 1,216 s each on 32 vCPUs (AMD EPYC, Intel Xeon)."]}